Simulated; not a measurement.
{"formula": "SrPd3Al2", "space_group": "Cmcm", "property": "optical response and colour of a metal", "method": {"name": "r²SCAN", "program": "dft", "known_error": "In our tests on 21 metals, its reflectance near 633 nm missed the measured one by 4 percentage points in the median, but by 19 to 28 in copper, TiN and AuAl₂, and in an earlier test by 38 in VN."}, "notes": ["The spectrum is that of independent particles, without local fields or spin–orbit coupling. The free electrons' damping isn't calculated, but taken as 0.1 eV. The transitions between bands are smeared by 0.1 eV, and their lifetimes, which would smooth peaks and dips, are left out.", "A reflectance is a flat surface's at normal incidence, and the colour is that of its mirror reflection in daylight. They and ε are means over polarisations. The film is free-standing and has that mean ε, and the sunlight is AM1.5G. The sphere is far smaller than the wavelength, and a value for a range is a mean over photon energy.", "The lowest plasmon is taken as the first energy at which ε₁ rises through zero with an ε₂ under 2, or under 5 if that zero is sharp."], "values": {"unscreened_plasma_energy_of_free_electrons_eV": 3.76, "least_unscreened_plasma_energy_over_polarisations_eV": 2.98, "polarisation_of_plasmon_and_onset": "along b", "lowest_plasmon_eV": null, "interband_onset_eV": null, "reflectance_percent": {"450 nm": 51, "550 nm": 63, "633 nm": 69, "650 nm": 71}, "permittivity_at_633_nm": {"ε1": -11, "ε2": 13}, "interband_ε2": {"0.5 eV": 71, "0.75 eV": 47, "1 eV": 37, "1.25 eV": 37, "1.5 eV": 29, "2 eV": 12, "3 eV": 7.0, "5 eV": 4.7}, "plasmonic_quality_−ε1/ε2_at_633_nm": 0.9, "colour_CIELAB": {"L*": 83, "a*": 1, "b*": 11, "C*": 11}, "sunlight_absorbed_by_an_opaque_piece_percent": 35, "daylight_through_a_10_nm_film_percent": 36, "width_of_hyperbolic_range_eV": 0.0, "absorption_of_a_small_sphere_in_water_um2_per_um3": {"400 to 700 nm": 27, "700 to 1350 nm": 3.9}, "mean_interband_ε2_from_800_to_2500_nm": 41}, "structure": {"cell": {"a": 10.527, "b": 8.174, "c": 5.443}, "sites": [["Sr", "4c", 0, 0.181, 0.25], ["Pd", "4c", 0, 0.5652, 0.25], ["Pd", "8g", 0.2014, 0.7771, 0.25], ["Al", "8e", 0.2988, 0, 0]], "relaxed_in": "r²SCAN", "starting_structure": "a calculated one from the Alexandria database"}, "ground_state": {"method": "r²SCAN", "program": "dft", "energy_above_hull_meV_per_atom": 49, "magnetic_order": "none"}, "notes_on_the_results": {"notes": ["The free electrons' plasma energy is 3.76 eV (3.0 along a, 4.2 along b and 4.0 along c). The plasmon is given for light polarised along b, where the crystal conducts best. That polarisation's ε₁ first rises through zero at 7.01 eV, but with an ε₂ of 2.2 that is too damped to count as a plasmon. With such a loss a zero counts only if its width is under a fifth of its energy, and this one's width is 2.32 eV. That polarisation has no plasmon up to 24 eV.", "For light polarised along b, the ε₂ of the transitions between bands is already over 1 at 0.3 eV, the lowest energy that is looked at, so no onset is given.", "At 633 nm, depending on the polarisation, it reflects 68% along a, 71% along b and 69% along c, a contrast of 4 points by the unrounded values.", "The absorption of a small sphere of it in water has no strong, clear peak between 0.5 and 5 eV, but rises to 89 μm² per μm³ by 5 eV. The sphere's plasmon needs ε₁ near −3.5 and a small ε₂.", "From 6.04 eV to 7.01 eV, ε₁ is negative for one polarisation and positive for another, and that is the widest of several such stretches. But to count as hyperbolic it has to be larger in size than ε₂ in both, and no such range is 0.05 eV wide. Within that stretch it comes nearest at 6.79 eV, where ε is 0.34 + 2.5i along a, −0.40 + 2.3i along b and 0.46 + 2.7i along c.", "The remaining notes are on the crystal's structure and ground state.", "The crystal lies 49 meV per atom above another structure of this formula, one built by analogy with a form of SrPt₃Al₂, in space group P6/mmm."]}, "run_times": {"this_property": ["r²SCAN single point with independent-particle optics (12 atoms, 240 k-points, 60-point k-mesh for the optics, 180 bands, k·p interpolation between the k-points): 3.0 min on 4 vCPUs (Intel Xeon)."]}}